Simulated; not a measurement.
{"formula": "BaPdSi2", "space_group": "Pmmn", "property": "optical response and colour of a metal", "method": {"name": "r²SCAN", "program": "dft", "known_error": "In our tests on 21 metals, its reflectance near 633 nm missed the measured one by 4 percentage points in the median, but by 19 to 28 in copper, TiN and AuAl₂, and in an earlier test by 38 in VN."}, "notes": ["The spectrum is that of independent particles, without local fields or spin–orbit coupling. The free electrons' damping isn't calculated, but taken as 0.1 eV. The transitions between bands are smeared by 0.1 eV, and their lifetimes, which would smooth peaks and dips, are left out.", "A reflectance is a flat surface's at normal incidence, and the colour is that of its mirror reflection in daylight. They and ε are means over polarisations. The film is free-standing and has that mean ε, and the sunlight is AM1.5G. The sphere is far smaller than the wavelength, and a value for a range is a mean over photon energy.", "The lowest plasmon is taken as the first energy at which ε₁ rises through zero with an ε₂ under 2, or under 5 if that zero is sharp. The strongest peak of energy loss can lie far higher. Over 8 eV ε₁ often grazes zero, so the plasmon can be many eV wide, and another zero could have counted. Its energy hasn't been tested against measurement."], "structure": {"origin_choice": 2, "cell": {"a": 4.19, "b": 6.725, "c": 6.485}, "sites": [["Ba", "2a", 0.25, 0.25, 0.1198], ["Pd", "2b", 0.25, 0.75, 0.4182], ["Si", "4e", 0.25, 0.0557, 0.6316]], "relaxed_in": "r²SCAN", "starting_structure": "a calculated one from the Open Quantum Materials Database"}, "values": {"unscreened_plasma_energy_of_free_electrons_eV": 3.99, "least_unscreened_plasma_energy_over_polarisations_eV": 0.99, "polarisation_of_plasmon_and_onset": "along a", "lowest_plasmon_eV": 12.3, "interband_onset_eV": null, "reflectance_percent": {"450 nm": 41, "550 nm": 41, "633 nm": 41, "650 nm": 41}, "permittivity_at_633_nm": {"ε1": 5.7, "ε2": 12}, "interband_ε2": {"0.5 eV": 21, "0.75 eV": 13, "1 eV": 10, "1.25 eV": 8.6, "1.5 eV": 9.8, "2 eV": 12, "3 eV": 11, "5 eV": 7.1}, "colour_CIELAB": {"L*": 71, "a*": 1, "b*": 1, "C*": 1}, "sunlight_absorbed_by_an_opaque_piece_percent": 53, "daylight_through_a_10_nm_film_percent": 36, "width_of_hyperbolic_range_eV": 0.8, "absorption_of_a_small_sphere_in_water_um2_per_um3": {"400 to 700 nm": 16, "700 to 1350 nm": 7.5}, "mean_interband_ε2_from_800_to_2500_nm": 11}, "ground_state": {"method": "r²SCAN", "program": "dft", "energy_above_hull_meV_per_atom": 20, "magnetic_order": "none"}, "notes_on_the_results": {"notes": ["The free electrons' plasma energy is 3.99 eV (5.0 along a, 4.7 along b and 1.0 along c). The plasmon is given for light polarised along a, where the crystal conducts best. That polarisation's ε₁ first rises through zero at 1.61 eV, but with an ε₂ of 9.1 that is too damped to count as a plasmon. The lowest zero that is sharp, or has little loss, is the plasmon at 12.30 eV.", "Up to 8 eV, the mean ε₂ of the transitions between bands has a local peak of 13 at 2.1 eV. For light polarised along a, the ε₂ of the transitions between bands is already over 1 at 0.3 eV, the lowest energy that is looked at, so no onset is given. A clear window, in which it stays under 1 just above the plasmon, is looked for only where the plasmon lies under 5 eV.", "At 633 nm, depending on the polarisation, it reflects 39% along a, 47% along b and 38% along c, a contrast of 9 points.", "The absorption of a small sphere of it in water has no strong, clear peak between 0.5 and 5 eV, but rises to 70 μm² per μm³ by 5 eV. The sphere's plasmon needs ε₁ near −3.5 and a small ε₂.", "From 0.33 eV to 1.13 eV the crystal is hyperbolic: ε₁ is negative for one polarisation and positive for another, and in both larger in size than ε₂. The loss matters least at 0.60 eV, where ε is −62 + 34i along a, −48 + 30i along b and 10 + 4.7i along c. Its lower end is set by the positive ε₁, and just beyond it ε is 7.3 + 7.4i along c. Its upper end is set by the negative ε₁, and just beyond it ε is −13 + 13i along a."]}, "run_times": {"this_property": ["r²SCAN single point with independent-particle optics (8 atoms, 320 k-points, 160-point k-mesh for the optics, 109 bands, k·p interpolation between the k-points): 75 s on 4 vCPUs (AMD EPYC)."]}}